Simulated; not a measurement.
{"formula": "SmOF", "space_group": "R-3m", "property": "Bader charges", "method": {"name": "r²SCAN, with Bader's analysis of the density", "program": "our DFT code", "known_error": "In our tests on ten compounds of lanthanides with 4f in the core, our DFT code's charge on the lanthanide was 0.03 to 0.08 e higher than VASP's, and no other element's differed by more."}, "notes": ["A Bader charge is not an oxidation state: in a salt it's usually smaller, and in an alloy it also counts how the atoms share the space.", "Our own script averages the atoms' charges, and gives any maximum of the density on a bond between two like atoms of a non-metal or metalloid to those atoms.", "The remaining notes are on the crystal's structure and ground state.", "Sm is calculated as trivalent, with its 4f electrons held in the core, so their moment and levels are left out. Its PAW file is pslibrary's, regenerated with an added f projector that was set by agreement with VASP.", "Sm's empty 4f level may really lie below the conduction band, and narrow the gap.", "The gap in r²SCAN is usually too narrow, unless a real 4f level lies inside it."], "structure": {"cell": {"a": 3.898, "c": 19.401}, "sites": [["Sm", "6c", 0, 0, 0.2419], ["O", "6c", 0, 0, 0.1215], ["F", "6c", 0, 0, 0.3697]], "relaxed_in": "r²SCAN", "starting_structure": "a calculated one from the Materials Project"}, "values": {"mean_charges_e": {"Sm": 2.26, "O": -1.41, "F": -0.85}, "mean_basin_volumes_Å3": {"Sm": 15.0, "O": 14.6, "F": 13.0}}, "ground_state": {"method": "r²SCAN", "program": "our DFT code", "energy_above_hull_meV_per_atom": 0, "magnetic_order_without_4f_moments": "none"}, "run_times": {"this_property": ["Our DFT code, r²SCAN single point with Bader charges (6 atoms, 500 k-points): 7 s on 4 vCPUs (AMD EPYC)."]}}